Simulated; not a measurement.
{"formula": "RhPdPt2", "space_group": "P4/mmm", "property": "magnetic ground state among collinear orders", "method": {"name": "r²SCAN", "program": "dft", "known_error": "On metals with no moment on V to Ni or in an f shell in our tests, it told rightly whether a magnet has a net moment or is an antiferromagnet in 4 of 7, gave moments to 7 of 18 that have no magnetic order, and made weak magnets' moments several times too large. Its competing phases and elements may have used any of our builds. Put on one zero, their energies agreed within 0.13 meV per atom in nine of ten, but about one magnetic run in fifty ended in another state."}, "notes": ["The moments are spins alone, and a site's is that within a sphere whose radius is about 0.4 of its atom's shortest bond.", "The values with spin–orbit coupling rest on a further run, with no atom moved and the spins started along c. All the others leave it out.", "The polarisation is averaged over about 0.1 eV.", "The magnetic orders were compared without spin–orbit coupling, which is strong on Rh, and can change which is lowest.", "r²SCAN can give a metal moments that are too large, or that the real one lacks, and can choose the wrong order."], "caution": "Some of these results are doubtful; see the notes after them.", "values": {"magnetic_order": "ferromagnetic", "kind_of_order_is_decided_in_this_method": true, "net_moment_μB_per_formula_unit": 2.14, "magnetisation_T": 0.42, "site_moments_μB": {"Rh": 1.1, "Pd": 0.32, "Pt": 0.39}, "spin_polarisation_at_fermi_level_percent": 11, "with_spin_orbit": {"sizes_of_spin_moments_μB": {"Rh": 0.93, "Pd": 0.25, "Pt": 0.32}, "net_spin_moment_μB_per_formula_unit": 1.76}, "without_it_on_the_same_k_points": {"sizes_of_spin_moments_μB": {"Rh": 1.12, "Pd": 0.33, "Pt": 0.4}, "net_spin_moment_μB_per_formula_unit": 2.17}, "list_of_orders": [{"order": "parallel spins", "energy_meV_per_magnetic_atom": 0}, {"order": "spins opposed in none of the Rh–Rh pairs at 2.75 Å and all of the Pt–Pt pairs at 4.04 Å", "energy_meV_per_magnetic_atom": 27}, {"order": "spins opposed in half of the Rh–Rh pairs at 2.75 Å (0.2 μB on Rh and no moment on Pt)", "energy_meV_per_magnetic_atom": 77}]}, "structure": {"cell": {"a": 2.75, "c": 7.875}, "sites": [["Rh", "1a", 0, 0, 0], ["Pd", "1b", 0, 0, 0.5], ["Pt", "2h", 0.5, 0.5, 0.2436]], "relaxed_in": "r²SCAN", "starting_structure": "a calculated one from the Alexandria database"}, "ground_state": {"method": "r²SCAN", "program": "dft", "energy_above_hull_meV_per_atom": 0}, "notes_on_the_results": {"notes": ["By their coarse meshes of k-points, the list's energies can be several meV off.", "This is the lowest state found from 15 collinear starts. The list's distances and energies, per Rh, are from rougher runs with fewer k-points, on the structure relaxed from parallel spins. With the two compared states relaxed and with the full k-points, the best other state lies 27 meV per Rh higher. The list leaves out the state without moments, which lies at +80."]}}